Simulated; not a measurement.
{"material": "amorphous SiO₂/largely crystalline HfO₂ with an oxide layer of 50% Dy and 50% Po", "family": "dipole layers between amorphous silica and largely crystalline hafnia", "design": {"dopant": "Dy", "codopant": "Po", "share": 50}, "added_cations_1e14_per_cm2": {"Dy": 3.63, "Po": 3.63}, "method": "Learned potentials made this structure. NEP89 quenched the two films, and PET-MAD relaxed them, and then, with every mass set to 25 u, melted the middle of the stack at 5000 K, held it at 3200 K for 4.5 ps, cooled it to 1400 K in 9 ps and then to 100 K, and relaxed it. r²SCAN in our DFT code at 500 eV (PAW, Γ point, dipole correction) then relaxed it for up to 12 steps, towards 0.12 eV/Å. Atoms tagged 0 stayed where the potentials put them, and those tagged 2 moved as one body. The undoped stacks' and crystalline oxides' values were calculated beforehand in our DFT code, with the same PAW files. A threshold shift is the vacuum step of a blank, which is the same stack with a layer of HfO₂, less this stack's. The learned potential is poor for open 4f shells, so it melted Y in place of Dy, and only the DFT relaxation tells the two apart. There Dy is trivalent, with its 4f electrons held in the core, so their levels are left out of the gap.", "check_against_measurements": "This method missed its check: for six elements, differences between mean shifts were 0.32 V off, where 0.25 was allowed and predicting no change gives 0.44. That supports a large change's direction, and not its size. The other quantities are unchecked. Measured with Dy alone, in other stacks: about −0.25 V from a 1 nm cap, of which an unknown share reached the interface (Van Elshocht et al., Journal of Vacuum Science and Technology B 27, 209, 2009). No measured shift was compared for Po.", "limits": "There is no silicon channel, gate metal or fixed charge, and the layer was put at the interface by hand. The potentials have no explicit long-range electrostatics. PET-MAD's energies favour large dipoles more than r²SCAN's do, so it probably exaggerates differences between layers. The slab's free faces can set its gap. The melt's height is fixed by an assumed volume for each oxide, which the added thickness mostly repeats.", "note": "This is one small glass. Its step scatters from glass to glass by 0.6 to 1.2 V, depending on the layer, so only the mean of many is a prediction. A state's shares are as our DFT code divides it among the atoms, and another division would give other shares.", "caution": "Some of these results are doubtful; see the notes after them.", "zero_of_the_shifts": "The blank only adds HfO₂ to HfO₂, which should shift nothing, yet its vacuum step lies 0.26 ± 0.05 V from that of the stack with no layer, for an unknown cause. So the zero of these shifts is unsure by about that much, and those from the blank were mostly more negative than the measured ones.", "threshold_shift_of_all_cells_V": {"mean": -0.681, "standard_error": 0.073, "cells": 126, "mean_from_the_stack_with_no_layer": -0.402}, "r2SCAN": {"vacuum_step_hafnia_less_silica_eV": -1.131, "slab_gap_eV": 2.827, "highest_filled_state_shares": {"O": 0.96, "Si": 0.0, "Hf": 0.04, "Dy": 0.0, "Po": 0.0}, "lowest_empty_state_shares": {"O": 0.51, "Si": 0.01, "Hf": 0.11, "Dy": 0.01, "Po": 0.36}, "threshold_shift_V": -0.868, "largest_force_left_eV_per_angstrom": 0.324, "dopants": {"Dy": {"effective_coordination_number": 5.29, "oxygen_bond_angstrom": 2.26, "share_of_its_oxygens_on_Si": 0.4, "share_of_its_oxygens_on_Hf": 0.6}, "Po": {"effective_coordination_number": 4.2, "oxygen_bond_angstrom": 2.103, "share_of_its_oxygens_on_Si": 0.6, "share_of_its_oxygens_on_Hf": 0.27}}, "Si_O_Si_bridges": 38, "oxygens_on_one_Si": 21, "O_O_bonds": 0}, "HSE06_on_that_structure": {"vacuum_step_hafnia_less_silica_eV": -1.211, "slab_gap_eV": 3.78}, "structure_from_the_learned_potentials": {"cell_angstrom": [10.5, 10.5, 29.0], "elements": "O O O O Si O O Si O O O Si O O Si O O Si O O O O O O O O O O Si O Si O Si O O Si O Si O O O O Si O Si O O Si O O Si Si Si O O Si O O O O O Si Si O Si Si O Si Si Si O O O O O O O O O O O Hf Hf O Hf Hf O O O O O O O O O O O O O Hf O Hf O Hf O O O Hf O O O O Hf O O O O O Hf O Hf O Hf Hf Hf Hf Hf Hf Hf Hf O O O Hf Hf O O Hf O O O Hf O Hf O O O Dy O O O O O Po Po Dy Dy O O O Dy O O Po O Po", "tags": "1011110101001111001100110100100110001000100101010101011100000001010010011121111122212121112221212222221212111222111122121121111121221222222211121111111111111111111111", "positions_angstrom": [[1.341, 9.918, 9.547], [8.316, 8.392, 5.221], [4.993, 8.835, 12.622], [1.366, 0.249, 12.122], [7.206, 2.8, 18.619], [6.591, 4.496, 10.593], [6.318, 6.711, 5.042], [5.197, 10.007, 13.764], [1.421, 1.264, 5.296], [7.512, 8.558, 12.045], [6.534, 1.057, 5.721], [5.37, 5.598, 5.734], [5.831, 9.397, 10.16], [1.159, 8.881, 15.564], [2.612, 7.037, 10.578], [8.214, 2.926, 12.142], [9.181, 1.003, 5.362], [1.27, 0.757, 8.593], [10.022, 8.135, 11.477], [9.222, 6.281, 9.706], [0.269, 9.429, 5.497], [5.67, 9.144, 5.529], [9.782, 5.622, 12.208], [3.561, 6.007, 11.396], [2.613, 5.385, 7.337], [4.491, 5.086, 9.305], [7.86, 4.992, 7.898], [8.038, 2.604, 7.079], [1.888, 7.441, 15.575], [3.978, 0.631, 5.497], [2.709, 4.539, 5.953], [1.174, 6.309, 10.527], [5.135, 5.362, 10.81], [3.137, 3.019, 6.25], [5.168, 0.045, 7.794], [8.206, 8.943, 8.121], [3.179, 7.294, 9.062], [0.126, 0.5, 5.88], [1.202, 4.577, 5.361], [2.591, 0.856, 7.666], [1.057, 1.962, 9.621], [9.595, 8.329, 7.543], [6.825, 8.054, 5.804], [5.858, 6.846, 11.017], [2.78, 1.459, 6.165], [6.284, 0.591, 13.331], [8.992, 4.563, 5.559], [10.156, 6.606, 10.966], [10.44, 6.802, 5.568], [3.736, 0.089, 14.136], [10.389, 5.257, 6.041], [2.208, 9.966, 10.939], [3.793, 6.082, 8.178], [2.485, 8.436, 11.354], [9.078, 3.691, 9.832], [8.782, 9.17, 11.246], [3.939, 5.173, 5.065], [8.042, 10.459, 7.556], [7.034, 8.044, 7.432], [0.086, 0.824, 7.492], [4.993, 6.322, 7.135], [9.786, 8.22, 5.927], [7.77, 4.099, 6.549], [8.404, 9.086, 9.684], [9.235, 4.966, 8.768], [6.001, 8.396, 11.455], [6.305, 4.276, 5.89], [5.329, 0.082, 6.171], [7.622, 3.269, 10.661], [7.97, 1.132, 6.444], [10.423, 5.112, 7.676], [3.534, 0.337, 10.77], [3.45, 7.511, 15.945], [10.127, 3.669, 20.342], [5.718, 7.09, 23.904], [9.711, 7.137, 20.343], [5.788, 9.149, 15.051], [7.221, 9.571, 19.358], [4.479, 0.004, 20.146], [5.036, 8.148, 17.86], [8.481, 1.838, 22.141], [1.761, 8.835, 23.53], [4.347, 0.087, 22.43], [4.303, 3.56, 20.304], [9.595, 3.588, 22.43], [5.747, 5.294, 19.87], [5.759, 5.333, 21.948], [8.392, 1.784, 18.83], [10.259, 9.094, 18.21], [5.683, 2.182, 18.29], [8.16, 7.084, 23.956], [2.908, 0.086, 23.954], [3.232, 5.337, 22.142], [9.108, 0.153, 11.772], [0.468, 7.088, 23.902], [2.047, 4.879, 18.869], [5.718, 3.586, 23.905], [0.511, 8.834, 21.945], [2.909, 3.586, 23.958], [1.76, 5.336, 23.53], [8.16, 0.086, 23.954], [7.013, 8.835, 23.531], [7.299, 3.781, 17.258], [1.761, 1.834, 23.53], [1.694, 7.499, 19.622], [0.509, 5.337, 21.944], [9.822, 10.448, 20.349], [0.964, 9.366, 19.868], [4.452, 6.997, 20.269], [3.232, 1.837, 22.141], [8.483, 8.835, 22.141], [8.48, 5.337, 22.14], [0.462, 5.525, 19.85], [5.799, 3.382, 14.948], [4.883, 5.189, 17.922], [8.993, 0.003, 15.413], [8.159, 3.588, 23.957], [5.759, 1.828, 21.948], [8.523, 8.175, 19.106], [0.508, 1.827, 21.946], [10.167, 6.117, 14.059], [10.483, 2.035, 13.484], [7.012, 1.834, 23.532], [5.509, 8.782, 19.734], [8.445, 5.425, 16.898], [9.726, 8.933, 16.165], [4.868, 3.527, 16.819], [10.273, 1.846, 19.516], [4.346, 3.587, 22.434], [3.766, 1.823, 19.45], [2.909, 7.086, 23.955], [5.76, 8.834, 21.947], [1.875, 0.669, 19.595], [9.597, 0.087, 22.429], [7.012, 5.336, 23.532], [3.232, 8.836, 22.14], [0.468, 3.588, 23.9], [4.347, 7.088, 22.431], [5.719, 0.087, 23.903], [0.468, 0.086, 23.902], [8.408, 7.537, 17.199], [5.432, 7.535, 15.983], [9.64, 4.781, 15.43], [9.597, 7.087, 22.428], [1.59, 6.646, 14.149], [6.87, 6.055, 15.672], [0.42, 2.324, 17.781], [8.316, 1.101, 13.689], [1.326, 6.462, 16.729], [4.969, 4.342, 12.308], [9.88, 5.212, 18.198], [3.174, 4.142, 15.587], [3.304, 2.55, 17.64], [6.508, 4.885, 13.846], [3.187, 4.715, 13.522], [1.286, 4.037, 17.022], [3.128, 6.714, 18.264], [9.265, 7.642, 14.658], [2.703, 2.684, 13.094], [4.845, 6.025, 14.278], [10.283, 2.029, 11.307], [7.159, 1.869, 9.99], [7.104, 3.881, 19.816], [5.26, 0.78, 9.691], [6.976, 6.863, 19.507], [1.848, 1.078, 13.983]]}, "structure_after_r2SCAN": {"cell_angstrom": [10.5, 10.5, 29.0], "elements": "O O O O Si O O Si O O O Si O O Si O O Si O O O O O O O O O O Si O Si O Si O O Si O Si O O O O Si O Si O O Si O O Si Si Si O O Si O O O O O Si Si O Si Si O Si Si Si O O O O O O O O O O O Hf Hf O Hf Hf O O O O O O O O O O O O O Hf O Hf O Hf O O O Hf O O O O Hf O O O O O Hf O Hf O Hf Hf Hf Hf Hf Hf Hf Hf O O O Hf Hf O O Hf O O O Hf O Hf O O O Dy O O O O O Po Po Dy Dy O O O Dy O O Po O Po", "tags": "1011110101001111001100110100100110001000100101010101011100000001010010011121111122212121112221212222221212111222111122121121111121221222222211121111111111111111111111", "positions_angstrom": [[1.313, 9.931, 9.549], [8.316, 8.392, 5.221], [4.93, 8.851, 12.609], [1.307, 0.319, 12.11], [7.073, 3.365, 18.484], [6.614, 4.559, 10.58], [6.318, 6.711, 5.042], [5.063, 10.153, 13.615], [1.421, 1.264, 5.296], [7.475, 8.646, 12.086], [6.534, 1.057, 5.721], [5.37, 5.598, 5.734], [5.787, 9.378, 10.151], [1.048, 9.199, 15.201], [2.613, 7.149, 10.522], [8.184, 2.918, 12.06], [9.181, 1.003, 5.362], [1.27, 0.757, 8.593], [9.969, 8.14, 11.521], [9.218, 6.244, 9.762], [0.269, 9.429, 5.497], [5.67, 9.144, 5.529], [9.96, 5.631, 12.264], [3.557, 6.111, 11.336], [2.613, 5.385, 7.337], [4.482, 5.09, 9.301], [7.86, 4.992, 7.898], [8.038, 2.604, 7.079], [1.871, 7.8, 15.184], [3.978, 0.631, 5.497], [2.709, 4.539, 5.953], [1.181, 6.418, 10.445], [5.142, 5.397, 10.782], [3.137, 3.019, 6.25], [5.168, 0.045, 7.794], [8.206, 8.943, 8.121], [3.217, 7.344, 9.016], [0.126, 0.5, 5.88], [1.202, 4.577, 5.361], [2.591, 0.856, 7.666], [1.071, 1.976, 9.606], [9.595, 8.329, 7.543], [6.825, 8.054, 5.804], [5.885, 6.86, 11.08], [2.78, 1.459, 6.165], [6.095, 0.72, 13.026], [8.992, 4.563, 5.559], [10.184, 6.619, 10.99], [10.44, 6.802, 5.568], [3.595, 0.209, 13.953], [10.389, 5.257, 6.041], [2.181, 10.055, 10.939], [3.793, 6.082, 8.178], [2.506, 8.528, 11.321], [9.076, 3.671, 9.794], [8.751, 9.186, 11.234], [3.939, 5.173, 5.065], [8.042, 10.459, 7.556], [7.034, 8.044, 7.432], [0.086, 0.824, 7.492], [4.993, 6.322, 7.135], [9.786, 8.22, 5.927], [7.77, 4.099, 6.549], [8.36, 9.034, 9.689], [9.235, 4.966, 8.768], [5.974, 8.429, 11.469], [6.305, 4.276, 5.89], [5.329, 0.082, 6.171], [7.591, 3.288, 10.592], [7.97, 1.132, 6.444], [10.423, 5.112, 7.676], [3.488, 0.448, 10.737], [3.342, 7.848, 15.816], [9.937, 4.173, 20.156], [5.485, 7.597, 23.73], [9.521, 7.645, 20.166], [5.702, 9.445, 14.972], [7.001, 10.123, 19.118], [4.293, 0.507, 19.998], [4.868, 8.608, 17.724], [8.248, 2.345, 21.968], [1.528, 9.342, 23.356], [4.114, 0.594, 22.257], [4.113, 4.108, 20.135], [9.361, 4.096, 22.257], [5.565, 5.851, 19.721], [5.526, 5.84, 21.774], [8.214, 2.309, 18.725], [10.101, 9.482, 18.0], [5.545, 2.737, 18.18], [7.927, 7.592, 23.783], [2.675, 0.593, 23.781], [2.998, 5.844, 21.969], [9.068, 0.2, 11.66], [0.234, 7.595, 23.728], [1.866, 5.412, 18.662], [5.485, 4.093, 23.732], [0.277, 9.342, 21.772], [2.675, 4.093, 23.784], [1.527, 5.843, 23.356], [7.926, 0.593, 23.781], [6.78, 9.342, 23.358], [7.225, 4.317, 17.119], [1.528, 2.341, 23.357], [1.475, 7.984, 19.397], [0.276, 5.844, 21.77], [9.585, 10.884, 20.141], [0.761, 9.835, 19.726], [4.188, 7.488, 20.074], [2.998, 2.344, 21.968], [8.25, 9.342, 21.968], [8.247, 5.844, 21.966], [0.268, 6.028, 19.68], [5.655, 3.669, 14.888], [4.756, 5.742, 17.706], [8.792, -0.015, 15.23], [7.926, 4.095, 23.784], [5.526, 2.335, 21.775], [8.31, 8.718, 18.966], [0.275, 2.334, 21.772], [10.371, 6.169, 14.118], [10.314, 1.958, 13.496], [6.778, 2.341, 23.359], [5.343, 9.29, 19.594], [8.459, 5.846, 16.569], [9.65, 9.05, 16.042], [4.709, 3.999, 16.708], [10.088, 2.318, 19.401], [4.112, 4.094, 22.261], [3.621, 2.33, 19.351], [2.675, 7.593, 23.782], [5.526, 9.341, 21.774], [1.682, 1.105, 19.488], [9.364, 0.594, 22.255], [6.778, 5.843, 23.359], [2.998, 9.343, 21.967], [0.235, 4.095, 23.726], [4.113, 7.595, 22.258], [5.485, 0.594, 23.73], [0.234, 0.594, 23.728], [8.127, 7.916, 17.124], [5.347, 7.859, 15.952], [9.76, 4.779, 15.376], [9.364, 7.594, 22.255], [1.719, 7.001, 13.752], [6.72, 6.359, 15.49], [0.265, 2.684, 17.662], [8.153, 1.114, 13.51], [1.041, 6.765, 16.147], [4.915, 4.396, 12.238], [9.744, 5.728, 18.005], [3.018, 4.477, 15.426], [3.142, 3.028, 17.54], [6.37, 5.141, 13.773], [3.106, 4.907, 13.351], [1.167, 4.362, 16.898], [2.964, 7.212, 18.116], [9.136, 7.413, 14.831], [2.346, 2.907, 13.003], [4.703, 6.229, 14.098], [10.286, 2.1, 11.292], [7.045, 1.956, 9.88], [6.94, 4.466, 19.658], [5.232, 0.766, 9.674], [6.744, 7.5, 19.548], [1.708, 1.212, 13.942]]}, "notes_on_the_results": {"known_limit": "Where our DFT code holds a lanthanide's 4f shell in the core, it uses pslibrary's PAW files with an added f projector. That projector was set by agreement with VASP, so a repeat in VASP isn't wholly independent. "}, "run_times": ["melt and quench of 2 cells with the learned potential PET-MAD, 64 runs (166 atoms): 2,064 to 7,037 s each on 4 vCPUs (AMD EPYC, Intel Xeon).", "r²SCAN relaxation in our DFT code, 128 runs (166 atoms): 518 to 2,985 s each on 16 vCPUs (AMD EPYC, Intel Xeon).", "HSE06 single point in our DFT code, 4 runs (166 atoms): 875 to 1,582 s each on 16 vCPUs (AMD EPYC, Intel Xeon)."]}